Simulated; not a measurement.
{"series": "Single impacts of Cl at 25 eV on amorphous SiO₂ with 1.4 free OH per nm², along the normal", "what_changes": "the aim", "about": "These values are gathered from the members' own records, and the series may have further members that aren't given here. A pair of members is compared in the methods that have both. The methods disagree on it if two put it in opposite orders, each by more than any stated margin, and it's otherwise too close to tell if one is within that margin. Signs are counted likewise. A percentage is null where the mean size is within the margin. Agreement between methods doesn't show that they're right.", "quantities": [{"quantity": "the share of its energy that the projectile takes away, in %", "methods_and_checks": ["Each value is from one trajectory of a neutral atom into a slab at rest, by Born–Oppenheimer dynamics in VASP in the functional that is named. It hasn't been checked against measurements. The periodic cells are small, which can change what leaves and the damage. Such cells were tested against much larger ones with Ar, on a learned potential. Where either cell lost an atom off its top, both lost as many in about 70%. The counts of broken bonds differed by 28% of their mean. Bonds are judged by distance."], "members": [{"member": "a point 0.1 Å from the highest Si atom", "note": "In r²SCAN: The Cl is reflected, but lacks 0.65 eV along the normal to get away, and so would fall back and probably bond, which wasn't followed. Nothing else leaves within 253 fs. Once relaxed, atoms of the slab that have moved by over 1 Å: 1 O and 2 H (the deepest began 0.5 Å beneath the host's top). The furthest move is 5.62 Å. Bonds between its remaining atoms that are broken: 1 Si–O. New ones: 1 Si–O (1.69 Å). Its own record lists a doubt.", "r²SCAN": 0.0}, {"member": "point 1 of an evenly scattered sequence", "note": "In r²SCAN: The Cl hasn't left by the end, when it's 0.2 Å above the host's top, with 0.7 eV of kinetic energy. Knocked out through the back: O. The impact reaches the slab's back, so the slab wasn't relaxed. Its own record lists a doubt.", "r²SCAN": 0.0}]}, {"quantity": "the projectile's greatest depth beneath the host's highest atom, in Å", "methods_and_checks": ["Each value is from one trajectory of a neutral atom into a slab at rest, by Born–Oppenheimer dynamics in VASP in the functional that is named. It hasn't been checked against measurements."], "members": [{"member": "a point 0.1 Å from the highest Si atom", "note": "Its own record lists a doubt.", "r²SCAN": -0.33}, {"member": "point 1 of an evenly scattered sequence", "note": "Its own record lists a doubt.", "r²SCAN": 1.7}]}, {"quantity": "the greatest kinetic energy of any of the slab's atoms, in eV", "methods_and_checks": ["Each value is from one trajectory of a neutral atom into a slab at rest, by Born–Oppenheimer dynamics in VASP in the functional that is named. It hasn't been checked against measurements."], "members": [{"member": "a point 0.1 Å from the highest Si atom", "note": "Its own record lists a doubt.", "r²SCAN": 6.76}, {"member": "point 1 of an evenly scattered sequence", "note": "Its own record lists a doubt.", "r²SCAN": 13.01}]}, {"quantity": "the potential energy at the step with the greatest force on the projectile, in eV", "methods_and_checks": ["Single points in VASP on structures from one r²SCAN trajectory for each member, counted from the slab at rest and the projectile far away. All the methods share those structures, and what an impact leaves is partly chance, so their agreement doesn't make a jump between members a trend. No such energy has been checked against a measurement."], "members": [{"member": "a point 0.1 Å from the highest Si atom", "note": "Its own record lists a doubt.", "r²SCAN": 13.21, "r²SCAN+rVV10": 13.1, "PBEsol": 12.45, "RPBE": 13.71}, {"member": "point 1 of an evenly scattered sequence", "note": "Its own record lists a doubt.", "r²SCAN": 8.51, "r²SCAN+rVV10": 8.38, "PBEsol": 7.7, "RPBE": 8.89}], "agreement": {"margin": 0.2, "all methods": {"on_each_member's_sign": {"agree": 2, "disagree": 0}, "on_each_pair's_order": {"agree": 1, "disagree": 0}}, "r²SCAN+rVV10 against r²SCAN": {"on_each_member's_sign": {"agree": 2, "disagree": 0}, "on_each_pair's_order": {"agree": 1, "disagree": 0}, "mean_difference": -0.12, "mean_absolute_difference_as_percent_of_the_mean_size": 1.1, "mean_absolute_difference_in_changes_between_members_as_percent_of_their_mean_size": 0.4}, "PBEsol against r²SCAN": {"on_each_member's_sign": {"agree": 2, "disagree": 0}, "on_each_pair's_order": {"agree": 1, "disagree": 0}, "mean_difference": -0.785, "mean_absolute_difference_as_percent_of_the_mean_size": 7.2, "mean_absolute_difference_in_changes_between_members_as_percent_of_their_mean_size": 1.1}, "RPBE against r²SCAN": {"on_each_member's_sign": {"agree": 2, "disagree": 0}, "on_each_pair's_order": {"agree": 1, "disagree": 0}, "mean_difference": 0.44, "mean_absolute_difference_as_percent_of_the_mean_size": 4.1, "mean_absolute_difference_in_changes_between_members_as_percent_of_their_mean_size": 2.6}}}]}